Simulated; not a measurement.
{"material": "HfSSe on MoSeTe", "family": "stacked monolayers of transition-metal dichalcogenides", "design": {"first": "MoSeTe", "second": "HfSSe"}, "what": "The band offsets of one monolayer on another. The barrier for an electron is the second sheet's conduction edge less the first's, and for a hole the first's valence edge less the second's. Where a sheet's two faces are of different elements, the one named last faces the other sheet. A polar sheet's free structure may be given either way up. No sheet's stability was tested. Structures are Cartesian, in Å.", "method": "Each free sheet is relaxed in r²SCAN+rVV10 within its structure type, after a rough relaxation in PBEsol. Its band edges against the vacuum are HSE06's, with r²SCAN's shift by spin–orbit coupling. A slightly strained common cell, relaxed in r²SCAN+rVV10, adds the dipole that joining makes. It stands for a twisted or incommensurate stack, on which the spacing and binding depend. The sheets' mixing of states and screening of each other are left out, as are excitons, and an alloy is one ordered cell. All is in VASP, without spin polarisation.", "check_against_measurements": {"summary": "Five measured barriers for electrons, all between dichalcogenides of Mo, W or Pt, were missed by 0.07 eV on average, and the difference between two that share a sheet by 0.13 eV, against 0.29 for predicting no change. Three are differences of excitons' energies that neglect their binding, so are probably too small (Baranowski 2017, Catanzaro 2023, Zhao 2024), one is converted from a valence offset (Li 2021, with Goryca 2019's gaps), and the only one from tunnelling spectra was missed by 0.26 eV (Zhang 2025). No polar sheet, no sheet of Zr, Hf or Pd, and no gap or binding energy was checked.", "properties": {"barrier for electrons": {"bar": "missed, with only five measured junctions and four independent changes, where it asks for six of each (their error in a change was 0.13 eV, against 0.29 for predicting none)", "least_change_taken_as_resolved": "0.3 eV"}}, "failed": {"barrier for holes": "an error in a change of 1.12 eV, against a bar of 0.35 and 1.07 for predicting no change, mostly through three doubtful measurements among nine"}}, "caution": "Some of these results are doubtful; see the notes after them.", "first": {"name": "MoSeTe", "formula": "MoTeSe", "structure_type": "trigonal prisms, like MoS₂", "edges_against_the_facing_vacuum_eV": {"r2SCAN": {"valence": -4.926, "conduction": -3.547}, "HSE06": {"valence": -5.104, "conduction": -3.388}, "HSE06_with_spin_orbit_shift": {"valence": -4.988, "conduction": -3.395}}, "edges_in_this_cell's_zone": ["K", "K"], "gap_eV": 1.592, "least_direct_gap_eV": 1.592, "vacuum_rise_from_far_to_facing_side_eV": -0.82, "before_relaxing": {"symbols": ["Se", "Mo", "Te"], "cell": [[3.3536, 0.0, 0.0], [-1.6768, 2.904303, 0.0], [0.0, 0.0, 17.613473]], "positions": [[-0.0, 1.936202, 7.0], [0.0, 0.0, 8.674731], [-0.0, 1.936202, 10.613473]]}, "relaxed": {"symbols": ["Se", "Mo", "Te"], "cell": [[3.423682, 0.0, 0.0], [-1.711841, 2.964995, 0.0], [0.0, 0.0, 17.458476]], "positions": [[-0.0, 1.976664, 7.0], [-0.0, 0.0, 8.606471], [-0.0, 1.976664, 10.458476]]}}, "second": {"name": "HfSSe", "formula": "HfSeS", "structure_type": "octahedra, like CdI₂", "edges_against_the_facing_vacuum_eV": {"r2SCAN": {"valence": -6.143, "conduction": -4.984}, "HSE06": {"valence": -6.394, "conduction": -4.838}, "HSE06_with_spin_orbit_shift": {"valence": -6.246, "conduction": -4.835}}, "edges_in_this_cell's_zone": ["Γ", "M"], "gap_eV": 1.411, "least_direct_gap_eV": 2.289, "vacuum_rise_from_far_to_facing_side_eV": 0.069, "before_relaxing": {"symbols": ["S", "Hf", "Se"], "cell": [[3.6465, 0.0, 0.0], [-1.82325, 3.157962, 0.0], [0.0, 0.0, 17.129279]], "positions": [[-0.0, 2.105308, 7.0], [0.0, 0.0, 8.438812], [1.82325, 1.052654, 10.129279]]}, "relaxed": {"symbols": ["S", "Hf", "Se"], "cell": [[3.689182, 0.0, 0.0], [-1.844591, 3.194925, 0.0], [0.0, 0.0, 16.992775]], "positions": [[-0.0, 2.12995, 7.0], [-0.0, 0.0, 8.385896], [1.844591, 1.064975, 9.992775]]}}, "alignment": "type II, with electrons in HfSSe and holes in MoSeTe, 0.31 eV apart", "barriers_from_first_into_second_eV": {"electron": -1.284, "hole": 1.103}, "stack": {"principal_strains": [[-0.0056, -0.0056], [0.0057, 0.0057]], "spacing_A": 3.673, "rigid_binding_meV_per_A2": 15.83, "rise_of_second_sheet_by_the_dipole_eV": 0.156, "before_relaxing": {"symbols": ["Se", "Mo", "Te", "Se", "Mo", "Te", "Se", "Mo", "Te", "Se", "Mo", "Te", "Se", "Mo", "Te", "Se", "Mo", "Te", "Se", "Mo", "Te", "Se", "Mo", "Te", "Se", "Mo", "Te", "Se", "Mo", "Te", "Se", "Mo", "Te", "Se", "Mo", "Te", "Se", "Mo", "Te", "Se", "Mo", "Te", "Se", "Mo", "Te", "Se", "Mo", "Te", "Se", "Mo", "Te", "Se", "Mo", "Te", "Se", "Mo", "Te", "S", "Hf", "Se", "S", "Hf", "Se", "S", "Hf", "Se", "S", "Hf", "Se", "S", "Hf", "Se", "S", "Hf", "Se", "S", "Hf", "Se", "S", "Hf", "Se", "S", "Hf", "Se", "S", "Hf", "Se", "S", "Hf", "Se", "S", "Hf", "Se", "S", "Hf", "Se", "S", "Hf", "Se", "S", "Hf", "Se", "S", "Hf", "Se"], "cell": [[14.840338, 0.0, 0.0], [7.42017, 12.852111, 0.0], [0.0, 0.0, 23.880251]], "positions": [[13.278197, 3.60761, 7.0], [15.230874, 3.382135, 8.606471], [13.278197, 3.60761, 10.458476], [10.153915, 2.254756, 7.0], [12.106592, 2.029281, 8.606471], [10.153915, 2.254756, 10.458476], [7.029633, 0.901903, 7.0], [8.98231, 0.676427, 8.606471], [7.029633, 0.901903, 10.458476], [16.793014, 8.342599, 7.0], [18.745691, 8.117123, 8.606471], [16.793014, 8.342599, 10.458476], [13.668732, 6.989745, 7.0], [15.621409, 6.764269, 8.606471], [13.668732, 6.989745, 10.458476], [10.54445, 5.636891, 7.0], [12.497127, 5.411415, 8.606471], [10.54445, 5.636891, 10.458476], [7.420169, 4.284037, 7.0], [9.372845, 4.058561, 8.606471], [7.420169, 4.284037, 10.458476], [4.295887, 2.931183, 7.0], [6.248564, 2.705708, 8.606471], [4.295887, 2.931183, 10.458476], [1.171605, 1.57833, 7.0], [3.124282, 1.352854, 8.606471], [1.171605, 1.57833, 10.458476], [12.887661, 0.225476, 7.0], [0.0, 0.0, 8.606471], [12.887661, 0.225476, 10.458476], [17.18355, 11.724733, 7.0], [19.136226, 11.499258, 8.606471], [17.18355, 11.724733, 10.458476], [14.059268, 10.371879, 7.0], [16.011944, 10.146404, 8.606471], [14.059268, 10.371879, 10.458476], [10.934986, 9.019026, 7.0], [12.887663, 8.79355, 8.606471], [10.934986, 9.019026, 10.458476], [7.810704, 7.666172, 7.0], [9.763381, 7.440696, 8.606471], [7.810704, 7.666172, 10.458476], [4.686422, 6.313318, 7.0], [6.639099, 6.087842, 8.606471], [4.686422, 6.313318, 10.458476], [16.402479, 4.960464, 7.0], [3.514817, 4.734988, 8.606471], [16.402479, 4.960464, 10.458476], [11.325521, 12.40116, 7.0], [13.278198, 12.175684, 8.606471], [11.325521, 12.40116, 10.458476], [8.20124, 11.048306, 7.0], [10.153916, 10.822831, 8.606471], [8.20124, 11.048306, 10.458476], [19.917296, 9.695453, 7.0], [7.029634, 9.469977, 8.606471], [19.917296, 9.695453, 10.458476], [7.73017, 8.738074, 16.880251], [5.875127, 9.809084, 15.494355], [5.875127, 7.667065, 13.887476], [11.440254, 8.738074, 16.880251], [9.585212, 9.809084, 15.494355], [9.585212, 7.667065, 13.887476], [15.150339, 8.738074, 16.880251], [13.295296, 9.809084, 15.494355], [13.295296, 7.667065, 13.887476], [18.860423, 8.738074, 16.880251], [17.005381, 9.809084, 15.494355], [17.005381, 7.667065, 13.887476], [5.875127, 5.525046, 16.880251], [4.020085, 6.596056, 15.494355], [4.020085, 4.454037, 13.887476], [9.585212, 5.525046, 16.880251], [7.730169, 6.596056, 15.494355], [7.730169, 4.454037, 13.887476], [13.295296, 5.525046, 16.880251], [11.440254, 6.596056, 15.494355], [11.440254, 4.454037, 13.887476], [17.005381, 5.525046, 16.880251], [15.150339, 6.596056, 15.494355], [15.150338, 4.454037, 13.887476], [4.020085, 2.312019, 16.880251], [2.165042, 3.383028, 15.494355], [2.165042, 1.241009, 13.887476], [7.730169, 2.312019, 16.880251], [5.875127, 3.383028, 15.494355], [5.875127, 1.241009, 13.887476], [11.440254, 2.312019, 16.880251], [9.585212, 3.383028, 15.494355], [9.585211, 1.241009, 13.887476], [15.150338, 2.312019, 16.880251], [13.295296, 3.383028, 15.494355], [13.295296, 1.241009, 13.887476], [9.585212, 11.951102, 16.880251], [0.31, 0.17, 15.494355], [7.73017, 10.880093, 13.887476], [13.295297, 11.951102, 16.880251], [4.020085, 0.17, 15.494355], [11.440254, 10.880093, 13.887476], [17.005381, 11.951102, 16.880251], [7.730169, 0.17, 15.494355], [15.150339, 10.880093, 13.887476], [20.715466, 11.951102, 16.880251], [11.440254, 0.17, 15.494355], [18.860423, 10.880093, 13.887476]]}, "relaxed": {"symbols": ["Se", "Mo", "Te", "Se", "Mo", "Te", "Se", "Mo", "Te", "Se", "Mo", "Te", "Se", "Mo", "Te", "Se", "Mo", "Te", "Se", "Mo", "Te", "Se", "Mo", "Te", "Se", "Mo", "Te", "Se", "Mo", "Te", "Se", "Mo", "Te", "Se", "Mo", "Te", "Se", "Mo", "Te", "Se", "Mo", "Te", "Se", "Mo", "Te", "Se", "Mo", "Te", "Se", "Mo", "Te", "Se", "Mo", "Te", "Se", "Mo", "Te", "S", "Hf", "Se", "S", "Hf", "Se", "S", "Hf", "Se", "S", "Hf", "Se", "S", "Hf", "Se", "S", "Hf", "Se", "S", "Hf", "Se", "S", "Hf", "Se", "S", "Hf", "Se", "S", "Hf", "Se", "S", "Hf", "Se", "S", "Hf", "Se", "S", "Hf", "Se", "S", "Hf", "Se", "S", "Hf", "Se", "S", "Hf", "Se"], "cell": [[14.840338, 0.0, 0.0], [7.42017, 12.852111, 0.0], [0.0, 0.0, 24.1243]], "positions": [[13.27864, 3.607759, 7.000281], [15.23092, 3.383362, 8.613825], [13.2787, 3.606958, 10.478166], [10.154531, 2.254835, 7.000021], [12.107675, 2.029105, 8.613667], [10.156471, 2.257502, 10.474005], [7.030179, 0.901857, 7.000254], [8.983933, 0.676817, 8.613518], [7.034315, 0.901065, 10.473948], [16.79331, 8.3427, 7.000186], [18.746538, 8.117065, 8.613593], [16.792009, 8.346769, 10.46877], [13.669024, 6.989602, 7.000228], [15.622593, 6.764179, 8.612227], [13.670798, 6.986092, 10.469535], [10.544649, 5.636968, 7.000428], [12.496694, 5.410341, 8.6136], [10.54246, 5.639541, 10.476692], [7.420371, 4.284023, 7.000055], [9.373472, 4.059169, 8.612475], [7.418277, 4.282789, 10.465853], [4.296088, 2.931054, 7.000237], [6.248245, 2.704344, 8.612525], [4.295597, 2.928687, 10.477768], [1.171479, 1.578648, 7.000265], [3.123792, 1.353064, 8.613602], [1.168188, 1.5802, 10.472925], [12.887931, 0.224991, 7.000258], [-0.000229, 0.000266, 8.612214], [12.886298, 0.221064, 10.473303], [17.183903, 11.724519, 7.000896], [19.13586, 11.49799, 8.613857], [17.183051, 11.725673, 10.479269], [14.05956, 10.371908, 7.000342], [16.011297, 10.147813, 8.612988], [14.056377, 10.370104, 10.473995], [10.935733, 9.019157, 7.000849], [12.88774, 8.79271, 8.613121], [10.936202, 9.017816, 10.478688], [7.811152, 7.666304, 7.000175], [9.763441, 7.441273, 8.614055], [7.81145, 7.666712, 10.477889], [4.686873, 6.313342, 7.000388], [6.638875, 6.088745, 8.61314], [4.685805, 6.31221, 10.477556], [16.402849, 4.960681, 7.000731], [3.516086, 4.734509, 8.613922], [16.406763, 4.961878, 10.475992], [11.326072, 12.401201, 7.000247], [13.278416, 12.175938, 8.613837], [11.325357, 12.404136, 10.476631], [8.202038, 11.048499, 7.0], [10.156151, 10.822938, 8.613208], [8.204938, 11.049385, 10.466762], [19.917541, 9.695282, 7.000298], [7.030155, 9.469633, 8.613168], [19.918965, 9.694621, 10.477023], [7.729296, 8.736505, 17.123774], [5.875506, 9.80925, 15.748535], [5.874993, 7.667556, 14.143535], [11.437718, 8.738151, 17.124164], [9.585579, 9.809011, 15.747108], [9.585688, 7.666404, 14.142364], [15.149042, 8.738483, 17.123531], [13.295403, 9.808563, 15.748082], [13.29312, 7.670662, 14.150959], [18.859768, 8.738951, 17.12372], [17.00529, 9.809359, 15.747084], [17.00631, 7.66358, 14.151953], [5.872702, 5.525378, 17.12363], [4.020137, 6.5958, 15.748878], [4.018877, 4.455463, 14.143433], [9.585138, 5.526053, 17.124], [7.730518, 6.596007, 15.7479], [7.732049, 4.455248, 14.155049], [13.294002, 5.524765, 17.123636], [11.440211, 6.596235, 15.74758], [11.440978, 4.452675, 14.144584], [17.003785, 5.523822, 17.124012], [15.150828, 6.596144, 15.746437], [15.148238, 4.452752, 14.145171], [4.018973, 2.313051, 17.12416], [2.165375, 3.383103, 15.74715], [2.168587, 1.240242, 14.147787], [7.728885, 2.310939, 17.123535], [5.875317, 3.382802, 15.746709], [5.872117, 1.24197, 14.146695], [11.438288, 2.312073, 17.123654], [9.585193, 3.38322, 15.747027], [9.583127, 1.237824, 14.146338], [15.149477, 2.311922, 17.123759], [13.295618, 3.382977, 15.74988], [13.296122, 1.244296, 14.147653], [9.584353, 11.95122, 17.123573], [0.310084, 0.169864, 15.746204], [7.727152, 10.878888, 14.153892], [13.293845, 11.950717, 17.123531], [4.019997, 0.170278, 15.749093], [11.440095, 10.878759, 14.144434], [17.004412, 11.950683, 17.1243], [7.730902, 0.17013, 15.748095], [15.153049, 10.881293, 14.146493], [20.713149, 11.951576, 17.123729], [11.44034, 0.169614, 15.747359], [18.859978, 10.881486, 14.143557]]}}, "notes_on_the_results": {"warnings": ["Whatever its alignment is said to be, the junction has next to no gap, by HSE06's or r²SCAN's edges or at the k-points of the strained stack. Electrons can then cross between the sheets, which the stack's coarse k-mesh counts badly, so the dipole, the barriers and the type of alignment are unreliable."]}, "run_times": ["r²SCAN+rVV10 relaxation of a free sheet in VASP, on 9×9 k-points, 2 runs (3 atoms): 276 to 1,118 s each on 16 vCPUs (AMD EPYC, Intel Xeon).", "r²SCAN and HSE06 bands of a free sheet in VASP, on 18×18 k-points (3 atoms): 312 s on 16 vCPUs (Intel Xeon).", "r²SCAN bands of a free sheet with spin–orbit coupling in VASP, on 36×36 k-points (3 atoms): 416 s on 16 vCPUs (Intel Xeon).", "r²SCAN and HSE06 bands of a free sheet in VASP, on 12×12 k-points (3 atoms): 145 s on 16 vCPUs (Intel Xeon).", "r²SCAN bands of a free sheet with spin–orbit coupling in VASP, on 24×24 k-points (3 atoms): 318 s on 16 vCPUs (Intel Xeon).", "r²SCAN+rVV10 search for the stack's spacing in VASP, on 2×2 k-points (105 atoms): 5,707 s on 60 vCPUs (AMD EPYC).", "r²SCAN+rVV10 relaxation of the stack in VASP, on 2×2 k-points (105 atoms): 6,335 s on 60 vCPUs (AMD EPYC).", "r²SCAN+rVV10 energy and dipole of the stack in VASP, on 2×2 k-points (105 atoms): 2,215 s on 60 vCPUs (AMD EPYC).", "r²SCAN+rVV10 energy and dipole of the stack's lower sheet in VASP, on 2×2 k-points (57 atoms): 1,149 s on 60 vCPUs (AMD EPYC).", "r²SCAN+rVV10 energy and dipole of the stack's upper sheet in VASP, on 2×2 k-points (48 atoms): 3,069 s on 60 vCPUs (AMD EPYC)."]}